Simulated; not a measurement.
{"formula": "Rb2SnI6", "space_group": "Fm-3m", "property": "Seebeck coefficient against doping and temperature", "of": {"carriers": "electrons"}, "method": {"name": "Boltzmann equation at a constant relaxation time, on HSE06's bands with spin–orbit coupling, as our own script fitted them to its levels and r²SCAN's", "program": "The DFT code and BoltzTraP2 26.3.1", "known_error": "In our tests on five undoped semimetals at 300 K, it had the wrong sign in two, and missed the measured coefficients by 8 to 79 μV/K, while it gave another, Fe₂VAl, a false gap of about 1 eV. In later tests with the DFT code on ScAs and WSi₂, whose bands overlap by over 1 eV, it had the right signs, and missed their small coefficients by up to 7 μV/K. In our tests on 16 doped crystals with gaps under 1 eV in r²SCAN, it missed 66 measured coefficients by 20 μV/K in the median, and nine in ten by under 70."}, "notes": ["BoltzTraP2 interpolated the bands from 34 k-points that symmetry leaves distinct, and misses further points near the edges by about 2 meV.", "The undoped values hang on the gap, and the coefficient above all on the assumption that electrons and holes have the same relaxation time. At 300 K they hold only for a perfect crystal, since a real one's defects can outnumber so few carriers. At 300 K the coefficient can be tens of μV/K off, since the sums count no state over 18 kT from the Fermi level.", "Each mass is that of one parabolic band with as many electrons and the same conductivity or Seebeck coefficient. Those are of the electrons alone, and count the undoped crystal's own among them.", "While one sign of carrier conducts, the coefficient depends on how the relaxation time changes with energy, and not on its length. The second set of values has scattering in proportion to the density of states, which in doped crystals missed measurements by more, nearly always falling short, and sometimes had the wrong sign.", "The highest power factor is sought among the dopings of 10¹⁷ to 10²¹ per cm³ that give the coefficient the carriers' own sign, and leave the Fermi level within 0.5 eV of the gap.", "Doping only moves the Fermi level in the static crystal's bands, which is crude at 10²¹ per cm³. Phonon drag and polarons are left out, and whether the crystal can be so doped or so heated isn't calculated.", "The remaining notes are on the crystal's structure and ground state.", "A real form can lie above another if it is made at high pressure or temperature. DFT can also misrank two forms, as r²SCAN puts rutile above anatase, and hcp Co above bcc.", "The ground state's two gaps alone don't show whether spin–orbit coupling has inverted the bands."], "caution": "Some of these results are doubtful; see the notes after them.", "structure": {"cell": {"a": 11.505}, "sites": [["Rb", "8c", 0.25, 0.25, 0.25], ["Sn", "4a", 0, 0, 0], ["I", "24e", 0.2489, 0, 0]], "relaxed_in": "r²SCAN+rVV10", "starting_structure": "a measured one from the Crystallography Open Database"}, "values": {"net_doping_per_cm3": [1e+18, 1e+19, 1e+20, 1e+21], "seebeck_coefficient_microvolt_per_K": {"300 K": [-320, -142, -40, null], "600 K": [-402, -223, -79, null], "900 K": [-252, -265, -114, null]}, "seebeck_coefficient_with_scattering_by_density_of_states_microvolt_per_K": {"300 K": [-266, -99, -16, null], "600 K": [-353, -168, -37, null], "900 K": [-318, -213, -60, null]}, "conductivity_over_relaxation_time_1e18_per_ohm_m_s": {"300 K": [0.1, 0.99, 8.0, null], "600 K": [0.098, 0.92, 7.7, null], "900 K": [0.26, 0.89, 7.4, null]}, "undoped_seebeck_coefficient_microvolt_per_K": {"300 K": -505, "600 K": -272, "900 K": -202}, "undoped_seebeck_coefficient_with_scattering_by_density_of_states_microvolt_per_K": {"300 K": -928, "600 K": -486, "900 K": -333}, "undoped_conductivity_over_relaxation_time_1e18_per_ohm_m_s": {"300 K": 2.9e-05, "600 K": 0.019, "900 K": 0.22}, "undoped_carriers_of_each_sign_per_cm3": {"300 K": 220000000000000.0, "600 K": 1.6e+17, "900 K": 2e+18}, "fermi_level_above_the_conduction_band_bottom_eV": {"300 K": [-0.03, 0.05, 0.26, null], "600 K": [-0.12, 0.02, 0.25, null], "900 K": [-0.16, -0.04, 0.23, null]}, "conductivity_mass_in_electron_masses": {"300 K": [0.27, 0.28, 0.35, null], "600 K": [0.3, 0.31, 0.37, null], "900 K": [0.32, 0.33, 0.38, null]}, "seebeck_mass_in_electron_masses": {"300 K": [0.26, 0.26, 0.29, null], "600 K": [0.27, 0.27, 0.3, null], "900 K": [0.28, 0.28, 0.3, null]}, "highest_power_factor_over_relaxation_time_1e10_W_per_m_K2_s": {"300 K": 2.0, "600 K": 5.5, "900 K": 9.8}, "doping_at_that_power_factor_per_cm3": {"300 K": 1e+19, "600 K": 3e+19, "900 K": 7e+19}, "seebeck_coefficient_at_that_power_factor_microvolt_per_K": {"300 K": -137, "600 K": -136, "900 K": -136}, "gap_of_these_bands_eV": 0.56}, "ground_state": {"method": "r²SCAN+rVV10", "program": "dft", "energy_above_hull_meV_per_atom": 11, "magnetic_order": "none"}, "notes_on_the_results": {"notes": ["The bands are r²SCAN's, corrected by a fit to HSE06's own levels at 34 k-points. Near the edges the fit misses a point that is left out of it by about 3 meV, on average.", "The bands have a gap of 0.56 eV, against a gap of 0.14 eV in r²SCAN with spin–orbit coupling. HSE06 was made self-consistent on a thin k-mesh, which can widen a narrow gap by about 0.05 eV.", "Within 0.3 eV of their bottom, the conduction bands have minima at Γ (one valley).", "The undoped crystal's own electrons and holes change the coefficient by 10 μV/K or more up to 10¹⁸ per cm³ at 600 K and up to 10¹⁹ at 900 K, and the second set's often at heavier doping and lower temperature too. Those values hang on the gap, and on giving electrons and holes the same relaxation time.", "A null Seebeck coefficient at one doping is where the Fermi level would lie over 0.5 eV beyond the gap, which wasn't calculated.", "The remaining notes are on the crystal's structure and ground state.", "The crystal lies 11 meV per atom above another structure of this formula, one from Alexandria in space group P2_1/c.", "In r²SCAN+rVV10, a gap as narrow as this crystal's is often half the real one, or less."]}, "run_times": {"this_property": ["r²SCAN single point, 2 runs (9 atoms): 9 s (3×3×3 k-mesh) and 13 s (5×5×5 k-mesh) on 4 vCPUs (AMD EPYC).", "r²SCAN single point with band energies, 2 runs (9 atoms, 4×4×4 k-mesh): 10 s (bands at 2 k-points) and 17 s (bands at 32 k-points) on 4 vCPUs (AMD EPYC).", "r²SCAN+SOC single point with band energies, 3 runs (9 atoms, 4×4×4 k-mesh): from 7 s (bands at 7 k-points) to 50 s (bands at 42 k-points) on 16 vCPUs, summing to 68 s.", "r²SCAN+SOC single point with band energies, 2 runs (9 atoms, 4×4×4 k-mesh, bands at 3 k-points): 19 to 88 s each on 4 vCPUs (Intel Xeon).", "Gaussian-process model of a hybrid's correction to the bands, 3 runs: 1 s each on 4 vCPUs (AMD EPYC), summing to 3 s.", "HSE06+SOC single point with band energies, 2 runs (9 atoms, 2×2×2 k-mesh, light settings): 78 s (bands at 13 k-points) and 2.9 min (bands at 18 k-points) on 16 vCPUs.", "BoltzTraP2, band interpolation and Boltzmann transport (9 atoms, 9 bands, 34 irreducible k-points): 4 s on 4 vCPUs (AMD EPYC).", "BoltzTraP2, band interpolation and search for valleys (9 atoms, 9 bands, 34 irreducible k-points): 2 s on 4 vCPUs (AMD EPYC).", "Together these used 96 vCPU-minutes."]}}